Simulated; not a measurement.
{"formula": "Ag2Zn5Ga4", "space_group": "C2/m", "property": "plasma frequency and Fermi velocity", "method": {"name": "r²SCAN", "program": "The DFT code and BoltzTraP2 26.3.1", "known_error": "In our tests on 28 metals, its plasma frequencies missed the measured ones by 13% in the median and were mostly too high, most of all in the magnets Fe and FeSn, at 1.7 and 2.6 times the measured."}, "notes": ["BoltzTraP2 interpolated the bands from 16127 irreducible k-points. The sums over the Fermi surface are at 300 K, without spin–orbit coupling. The plasma frequency is Drude's, unscreened. All electrons are taken to have one mean free path λ, which isn't calculated. Correlations that make electrons heavier are left out."], "structure": {"cell": {"a": 16.93, "b": 2.794, "c": 8.836, "beta": 117.02}, "sites": [["Ag", "4i", 0.4066, 0, 0.457], ["Zn", "2a", 0, 0, 0], ["Zn", "4i", 0.2943, 0, 0.1358], ["Zn", "4i", 0.3417, 0, 0.8808], ["Ga", "4i", 0.1728, 0, 0.3863], ["Ga", "4i", 0.4667, 0, 0.2212]], "relaxed_in": "r²SCAN", "starting_structure": "a calculated one from the Alexandria database"}, "values": {"plasma_frequency_eV": 6.19, "rms_fermi_velocity_1e5_m_per_s": 9.17, "resistivity_times_mean_free_path_1e-16_ohm_m2": 12.6, "lowest_plasma_frequency_eV": 5.07, "highest_plasma_frequency_eV": 7.34, "resistivity_times_mean_free_path_along_best_axis_1e-16_ohm_m2": 9.23, "resistivity_times_mean_free_path_along_worst_axis_1e-16_ohm_m2": 17.7}, "ground_state": {"method": "r²SCAN", "program": "dft", "energy_above_hull_meV_per_atom": 117, "magnetic_order": "none"}, "notes_on_the_results": {"notes": ["The plasma frequency is 7.34 eV along b, 5.94 at 22° from [101] and 5.07 at 16° from [10−1], with a root mean square of 6.19. On their own k-mesh, these sums have 0.30 states per eV and atom at the Fermi level.", "The resistivity times λ is 9.23 × 10⁻¹⁶ Ω m² along b, 13.5 at 28° from [101] and 17.7 at 10° from [10−1], with a harmonic mean of 12.6."]}, "run_times": {"this_property": ["r²SCAN single point with band energies, 35 runs (11 atoms, 240 k-points): from 17 s (bands at 138 k-points) to 60 s (bands at 1,008 k-points) on 16 vCPUs, summing to 20 min.", "BoltzTraP2, band interpolation and Boltzmann transport, 4 runs (11 atoms): from 13 s (6 bands, 138 irreducible k-points) to 38 s (7 bands, 2,573 irreducible k-points) on 4 vCPUs (Intel Xeon), summing to 89 s.", "BoltzTraP2, band interpolation and Boltzmann transport, 2 runs (11 atoms, 7 bands): 3.1 min (7,601 irreducible k-points) and 14 min (16,127 irreducible k-points) on 32 vCPUs (AMD EPYC).", "Together these used 15 vCPU-hours."]}}